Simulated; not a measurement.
{"formula": "Zr3Al5", "space_group": "Pmmm", "property": "optical response and colour of a metal", "method": {"name": "r²SCAN", "program": "dft", "known_error": "In our tests on 21 metals, its reflectance near 633 nm missed the measured one by 4 percentage points in the median, but by 19 to 28 in copper, TiN and AuAl₂, and in an earlier test by 38 in VN."}, "notes": ["The spectrum is that of independent particles, without local fields or spin–orbit coupling. The free electrons' damping isn't calculated, but taken as 0.1 eV. The transitions between bands are smeared by 0.1 eV, and their lifetimes, which would smooth peaks and dips, are left out.", "A reflectance is a flat surface's at normal incidence, and the colour is that of its mirror reflection in daylight. They and ε are means over polarisations. The film is free-standing and has that mean ε, and the sunlight is AM1.5G. The sphere is far smaller than the wavelength, and a value for a range is a mean over photon energy.", "The lowest plasmon is taken as the first energy at which ε₁ rises through zero with an ε₂ under 2, or under 5 if that zero is sharp. The strongest peak of energy loss can lie far higher. Over 8 eV ε₁ often grazes zero, so the plasmon can be many eV wide, and another zero could have counted. Its energy hasn't been tested against measurement."], "caution": "The crystal's structure or ground state is in some doubt; see the notes after the results.", "values": {"unscreened_plasma_energy_of_free_electrons_eV": 4.08, "least_unscreened_plasma_energy_over_polarisations_eV": 3.67, "polarisation_of_plasmon_and_onset": "along a", "lowest_plasmon_eV": 16.27, "interband_onset_eV": null, "reflectance_percent": {"450 nm": 50, "550 nm": 51, "633 nm": 52, "650 nm": 52}, "permittivity_at_633_nm": {"ε1": 2.7, "ε2": 20}, "interband_ε2": {"0.5 eV": 51, "0.75 eV": 34, "1 eV": 28, "1.25 eV": 23, "1.5 eV": 24, "2 eV": 20, "3 eV": 17, "5 eV": 12}, "colour_CIELAB": {"L*": 77, "a*": 1, "b*": 1, "C*": 1}, "sunlight_absorbed_by_an_opaque_piece_percent": 44, "daylight_through_a_10_nm_film_percent": 23, "width_of_hyperbolic_range_eV": 0.0, "absorption_of_a_small_sphere_in_water_um2_per_um3": {"400 to 700 nm": 13, "700 to 1350 nm": 5.6}, "mean_interband_ε2_from_800_to_2500_nm": 30}, "structure": {"cell": {"a": 4.071, "b": 4.196, "c": 8.583}, "sites": [["Zr", "1a", 0, 0, 0], ["Zr", "2s", 0.5, 0, 0.2719], ["Al", "1c", 0, 0, 0.5], ["Al", "1f", 0.5, 0.5, 0], ["Al", "1h", 0.5, 0.5, 0.5], ["Al", "2r", 0, 0.5, 0.2455]], "relaxed_in": "r²SCAN", "starting_structure": "a guess, made by putting other elements into another crystal's structure, and relaxing or resizing it with learned potentials"}, "ground_state": {"method": "r²SCAN", "program": "dft", "energy_above_hull_meV_per_atom": 76, "magnetic_order": "none"}, "notes_on_the_results": {"notes": ["The free electrons' plasma energy is 4.08 eV (4.4 along a, 3.7 along b and 4.1 along c). The plasmon is given for light polarised along a, where the crystal conducts best. That polarisation's ε₁ first rises through zero at 1.17 eV, but with an ε₂ of 19 that is too damped to count as a plasmon. The lowest zero that is sharp, or has little loss, is the plasmon at 16.27 eV.", "For light polarised along a, the ε₂ of the transitions between bands is already over 1 at 0.3 eV, the lowest energy that is looked at, so no onset is given. A clear window, in which it stays under 1 just above the plasmon, is looked for only where the plasmon lies under 5 eV.", "At 633 nm, by axis, ε is 4.4 + 21i along a, 6.3 + 18i along b and −2.5 + 21i along c. Depending on the polarisation, it reflects 52% along a, 48% along b and 57% along c, a contrast of 8 points by the unrounded values.", "The absorption of a small sphere of it in water has no strong, clear peak between 0.5 and 5 eV, but rises to 45 μm² per μm³ by 5 eV. The sphere's plasmon needs ε₁ near −3.5 and a small ε₂.", "From 1.05 eV to 2.41 eV, ε₁ is negative for one polarisation and positive for another, and that is the widest of several such stretches. But to count as hyperbolic it has to be larger in size than ε₂ in both, and no such range is 0.05 eV wide. Within that stretch it comes nearest at 1.16 eV, where ε is −0.54 + 19i along a, 4.6 + 19i along b and −6.8 + 38i along c.", "The remaining notes are on the crystal's structure and ground state.", "Another structure of this formula, one built by analogy with a form of Zr₃Ga₅, in space group Cmcm, lies 45 meV per atom below the crystal."]}, "run_times": {"this_property": ["r²SCAN single point with independent-particle optics (8 atoms, 432 k-points, 216-point k-mesh for the optics, 86 bands, k·p interpolation between the k-points): 91 s on 4 vCPUs (Intel Xeon)."]}}